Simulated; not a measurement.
{"series": "Pairs of Cl on a site of Te with a defect on a site of Te in zinc-blende ZnTe, at the charge 0", "what_changes": "the partner", "about": "These values are gathered from the members' own records, and the series may have further members that aren't given here. A pair of members is compared in the methods that have both. The methods disagree on it if two put it in opposite orders, each by more than any stated margin, and it's otherwise too close to tell if one is within that margin. Signs are counted likewise. A percentage is null where the mean size is within the margin. Agreement between methods doesn't show that they're right.", "quantities": [{"quantity": "the relaxation volume, in Å³", "methods_and_checks": ["Plane-wave PAW DFT, from supercells' stresses, with each method on its own lattice. Against measurements, and as a share of their mean size, HSE06 missed the volumes of 12 dopants in Si, Ge, GaAs and diamond by 20% on average, the pressure shifts of 16 levels in Si, Ge, GaAs and InP by 19%, and the traceless dipoles of 6 defects in Si and diamond by 26%, with every clear sign right. Most of those levels' shifts are largely the band's own. No other host was checked, and so no oxide or nitride."], "members": [{"member": "N on a site of Te", "HSE06": -46.8, "DD-r²SCAN": -46.6, "r²SCAN": -46.6}, {"member": "P on a site of Te", "HSE06": -18.8, "DD-r²SCAN": -19.9, "r²SCAN": -20.3}], "agreement": {"margin": 0.7, "all methods": {"on_each_member's_sign": {"agree": 2, "disagree": 0}, "on_each_pair's_order": {"agree": 1, "disagree": 0}}, "DD-r²SCAN against HSE06": {"on_each_member's_sign": {"agree": 2, "disagree": 0}, "on_each_pair's_order": {"agree": 1, "disagree": 0}, "mean_difference": -0.45, "mean_absolute_difference_as_percent_of_the_mean_size": 2.0, "mean_absolute_difference_in_changes_between_members_as_percent_of_their_mean_size": 4.6}, "r²SCAN against HSE06": {"on_each_member's_sign": {"agree": 2, "disagree": 0}, "on_each_pair's_order": {"agree": 1, "disagree": 0}, "mean_difference": -0.65, "mean_absolute_difference_as_percent_of_the_mean_size": 2.6, "mean_absolute_difference_in_changes_between_members_as_percent_of_their_mean_size": 6.1}}}]}